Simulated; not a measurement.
{"property": "hyperfine couplings of a paramagnetic defect, as ESR and ENDOR would see them", "host": "zinc-blende GaAs", "formula": "GaAs", "defect": "an interstitial N", "symbol": "N_i", "charge": 0, "spin_S": "1/2", "method": "Every coupling is calculated by DFT, and not measured, in the plane-wave PAW program VASP 6.6.1 (a patched build), with the tensors as in Szász, Hornos, Marsman and Gali (Phys. Rev. B 88, 075202). Each is under its method's name: the screened hybrid HSE06; DD-PBE0, an unscreened hybrid with a share of 1/ε∞ = 0.086 of exact exchange (with ε∞ from r²SCAN in our DFT code); the meta-GGA r²SCAN; or the GGA PBEsol. With less exact exchange a trapped carrier tends to spread further. The cell has 216 sites, on r²SCAN's lattice from our DFT code, with one mean-value k-point, a cutoff of 400 eV and the PAW files As_GW, Ga_GW and N. The starting structure and the spin came from an earlier search over sites, shapes and spins, in r²SCAN and HSE06 in our DFT code. HSE06 relaxed it at that spin, aiming at forces under 0.05 eV/Å. Each method was then made self-consistent at that one structure and spin, from HSE06's orbitals. To show the one k-point's error, which is probably smaller in the hybrids, PBEsol was also run on a 2×2×2 Monkhorst–Pack mesh. The contact term includes VASP's perturbative term for the core's polarisation at N, which VASP finds with a GGA's potential in every method. It leaves out the frozen core's polarisation at As and Ga. No quadrupole coupling is given for Ga, as the field gradient there depends too much on the PAW file or on spin–orbit coupling. The calculation is scalar-relativistic, with no spin–orbit coupling, and so has no g shift and no orbital term. It has no vibrations either. Nuclear spins, moments and abundances are from EasySpin's table, after Stone (IAEA INDC(NDS)-0658 and 0650).", "lab_check": "For nuclei other than transition-metal guests' own, the method passed its check against 73 measured couplings of 45 centres: HSE06's median error in a coupling's size was 7%, with 65 within 30%. DD-PBE0's was 7%, r²SCAN's 10% and PBEsol's 19%. HSE06's median error in 16 measured quadrupole couplings' sizes was 8%, and 58 of 71 centres had the point group of their source's model. Signs weren't checked, and many of the measured values were read from abstracts or from others' tables. Another 8 measured centres have no finished calculation.", "known_error": "In tests in HSE06 on a few centres, the largest coupling of the atom with the most spin changed by up to 7% in a cell twice as large (5 centres, in SiC, AlN, Si₃N₄ and HfO₂), by up to 3% with a higher cutoff and finer grids (9 centres), and by under 1% when relaxed further (10). In the first two of those tests, weaker couplings changed by up to 11% and 6%. All of those were at the Γ point. For five more centres in smaller cells of InGaZnO₄, In₂O₃ and ZnO, three of them at a mean-value point, the higher cutoff and finer grids changed none by over 4%. In narrower gaps the spin reaches further, and the errors are larger: for Se⁺ in Si, in PBEsol, 512 sites on a mesh changed the nearest Si's coupling by about 20%, and a weaker one by over a factor of two. Each PAW file was tested on a few small radicals or free ions, against all-electron X2C in PySCF in the same functional, with the coupling's operator by our own code. Each isotope below has VASP's error in a for the worst test with s-like spin, and for the worst with pure p or d spin, whose a comes from polarisation alone, where there was such a test. Those errors are percentages of the all-electron HSE06 value, and a positive one lies on the side away from zero. With p or d spin, much of r²SCAN's and PBEsol's difference from HSE06 in a is this error in the core's treatment, so b and the atoms' spins compare the functionals more fairly. The field gradients weren't tested in that way. Quadrupole couplings of B, Zn, Ga, Ge and In may be somewhat off. Searching 47 defects again, with three times the random moves, found a state that was over 0.1 eV lower at 5 of their 154 stable charges (3%), all in oxides.", "definitions": "Couplings are for H = S·A·I, with the state's whole spin S, and include the sign of the isotope's magnetic moment. The isotropic part a is the contact term. The axial part b is half of the dipolar principal value of largest size, so an axial tensor has a + 2b along its axis and a − b across it. At g = 2, 28.0 MHz splits a line by 1 mT. Vzz is the electric field gradient's principal value of largest size, and η is |Vxx − Vyy|/|Vzz|. In the methods other than HSE06, b and Vzz are from the principal values whose axes lie nearest to HSE06's. An atom's spin is the net spin, in electrons, of all the space that is nearer to it than to any other atom, so a vacancy's is shared among its neighbours. The parts by angular momentum are those within its PAW sphere, which misses much of a diffuse orbital and can take in some of a neighbour's. Places are in Å from the defect's middle. They and the axes are in the Cartesian frame of the primitive cell below. A small v is a vacancy.", "structure_in_HSE06": {"in_words": "One N lies between the sites, with 1 As at 1.78 Å and 2 Ga at 1.91 to 1.92 Å.", "atoms_as_element_x_y_z_spin": ["N 0.00 0.00 0.00 0.07", "As 1.78 0.02 0.01 0.66", "Ga -0.63 -1.27 -1.28 0.01", "Ga -0.63 1.28 1.27 0.01"]}, "spin_on_all_atoms_by_element": {"HSE06": {"As": 0.84, "Ga": 0.09, "N": 0.07}, "DD-PBE0": {"As": 0.82, "Ga": 0.11, "N": 0.07}, "r²SCAN": {"As": 0.83, "Ga": 0.1, "N": 0.07}, "PBEsol": {"As": 0.8, "Ga": 0.13, "N": 0.07}, "PBEsol on the mesh": {"As": 0.79, "Ga": 0.14, "N": 0.07}}, "isotopes": {"¹⁴N": {"I": "1", "γ/2π_MHz/T": 3.078, "Q_barn": 0.02044, "natural_abundance_percent": 99.632, "tests_on_radicals": {"with s-like spin": {"all_electron_a_in_HSE06_MHz": 127, "VASP's_error_percent": {"HSE06": 2, "r²SCAN": 13, "PBEsol": 5}}, "with pure p spin": {"all_electron_a_in_HSE06_MHz": 26.2, "VASP's_error_percent": {"HSE06": 6, "r²SCAN": 67, "PBEsol": 22}}, "VASP's_error_in_b_in_HSE06_percent": 3}}, "⁷⁵As": {"I": "3/2", "γ/2π_MHz/T": 7.315, "Q_barn": 0.314, "natural_abundance_percent": 100.0, "tests_on_radicals": {"with s-like spin": {"all_electron_a_in_HSE06_MHz": 1127, "VASP's_error_percent": {"HSE06": 2, "r²SCAN": -3, "PBEsol": 3}}, "with pure p spin": {"all_electron_a_in_HSE06_MHz": -25.0, "VASP's_error_percent": {"HSE06": 43, "r²SCAN": 218, "PBEsol": -30}}, "VASP's_error_in_b_in_HSE06_percent": 1}}, "⁶⁹Ga": {"I": "3/2", "γ/2π_MHz/T": 10.248, "Q_barn": 0.171, "natural_abundance_percent": 60.108, "tests_on_radicals": {"with s-like spin": {"all_electron_a_in_HSE06_MHz": 1783, "VASP's_error_percent": {"HSE06": 1, "r²SCAN": -4, "PBEsol": 1}}, "with pure p spin": {"all_electron_a_in_HSE06_MHz": -310, "VASP's_error_percent": {"HSE06": 6, "r²SCAN": 39, "PBEsol": 2}}, "VASP's_error_in_b_in_HSE06_percent": 3}}}, "about_the_shells": "No symmetry was imposed on the runs. The approximate point group has those of the crystal's operations that keep the nearby atoms within 0.07 Å (0.2 Å in a flexible network, if its bonds match), and the main spins and their couplings within 15%, in HSE06 or on a mesh if one was run. Spins and tensors are averaged over it, since the supercell and its k-point often have less symmetry than the defect. Where they split like nuclei by more than that, the group found is too low. A shell is the nuclei of one element that lie about as far from the defect's middle and whose principal values match within about 5% of the largest, by symmetry or by chance. Its values are their mean, and its place, neighbours and axis are those of one of them. Only the defect's own atoms, those with the most spin and the most strongly coupled are given, and none that lies nearly as close to the defect's image in the next cell. The values are for one frozen structure, whose spin can be gathered on fewer atoms than ESR finds. A real centre that hops or tunnels between like distortions shows their average, and one on another of the host's sites may differ.", "approximate_point_group": "C2v", "shells": [{"nucleus": "¹⁴N", "count": 1, "role": "the defect's own", "place_Å": "0.00 0.00 0.00", "from_the_nearest_atom_with_the_most_spin_Å": 1.78, "neighbours": "1 As at 1.78 Å and 2 Ga at 1.91 to 1.92 Å", "spin_on_each_atom": {"HSE06": 0.069, "DD-PBE0": 0.068, "r²SCAN": 0.071, "PBEsol": 0.065, "PBEsol on the mesh": 0.067}, "spin_in_its_sphere_in_HSE06": {"s": 0.002, "p": 0.044}, "isotropic_a_MHz": {"HSE06": 2.72, "DD-PBE0": 2.09, "r²SCAN": 7.21, "PBEsol": 1.73, "PBEsol on the mesh": 1.89}, "core's_part_of_a_in_HSE06_MHz": -3.51, "axial_b_MHz": {"HSE06": 4.1, "DD-PBE0": 3.91, "r²SCAN": 3.99, "PBEsol": 3.54, "PBEsol on the mesh": 3.67}, "principal_values_in_HSE06_MHz": [10.9, -1.78, -0.97], "axis_of_b_in_HSE06": "0.00 0.71 0.71", "quadrupole_coupling_eQVzz/h_MHz": {"HSE06": -4.46, "DD-PBE0": -4.26, "r²SCAN": -4.32, "PBEsol": -3.99, "PBEsol on the mesh": -4.05}, "η_in_HSE06": 0.1}, {"nucleus": "⁷⁵As", "count": 1, "role": "the one with the most spin in HSE06", "place_Å": "1.78 0.02 0.01", "neighbours": "1 N at 1.78 Å and 2 Ga at 2.41 Å", "spin_on_each_atom": {"HSE06": 0.661, "DD-PBE0": 0.616, "r²SCAN": 0.642, "PBEsol": 0.566, "PBEsol on the mesh": 0.564}, "spin_in_its_sphere_in_HSE06": {"s": 0.011, "p": 0.328, "d": 0.001}, "isotropic_a_MHz": {"HSE06": 105, "DD-PBE0": 43.7, "r²SCAN": 124, "PBEsol": 43.4, "PBEsol on the mesh": 43.8}, "axial_b_MHz": {"HSE06": 228, "DD-PBE0": 214, "r²SCAN": 226, "PBEsol": 198, "PBEsol on the mesh": 197}, "principal_values_in_HSE06_MHz": [561, -128, -119], "axis_of_b_in_HSE06": "0.00 0.71 0.71", "quadrupole_coupling_eQVzz/h_MHz": {"HSE06": -98.4, "DD-PBE0": -89.8, "r²SCAN": -91.6, "PBEsol": -82.2, "PBEsol on the mesh": -87.3}, "η_in_HSE06": 0.3}, {"nucleus": "⁶⁹Ga", "count": 2, "place_Å": "-0.63 1.28 1.27", "from_the_nearest_atom_with_the_most_spin_Å": 3.01, "neighbours": "1 N at 1.92 Å and 3 As at 2.42 to 2.56 Å", "spin_on_each_atom": {"HSE06": 0.013, "DD-PBE0": 0.014, "r²SCAN": 0.012, "PBEsol": 0.016, "PBEsol on the mesh": 0.016}, "spin_in_its_sphere_in_HSE06": {"s": 0.009, "p": 0.007, "d": 0.008}, "isotropic_a_MHz": {"HSE06": 140, "DD-PBE0": 150, "r²SCAN": 155, "PBEsol": 158, "PBEsol on the mesh": 155}, "axial_b_MHz": {"HSE06": 5.6, "DD-PBE0": 5.44, "r²SCAN": 5.81, "PBEsol": 5.05, "PBEsol on the mesh": 5.16}, "principal_values_in_HSE06_MHz": [151, 134, 134], "axis_of_b_in_HSE06": "-0.38 0.65 0.65"}, {"nucleus": "⁷⁵As", "count": 4, "place_Å": "4.00 0.01 -2.91", "from_the_nearest_atom_with_the_most_spin_Å": 3.67, "neighbours": "4 Ga at 2.43 to 2.46 Å", "spin_on_each_atom": {"HSE06": 0.021, "DD-PBE0": 0.023, "r²SCAN": 0.021, "PBEsol": 0.025, "PBEsol on the mesh": 0.024}, "spin_in_its_sphere_in_HSE06": {"s": 0.002, "p": 0.01, "d": 0.001}, "isotropic_a_MHz": {"HSE06": 39.9, "DD-PBE0": 38.0, "r²SCAN": 41.7, "PBEsol": 38.0, "PBEsol on the mesh": 42.1}, "axial_b_MHz": {"HSE06": 7.02, "DD-PBE0": 7.6, "r²SCAN": 7.39, "PBEsol": 8.12, "PBEsol on the mesh": 7.8}, "principal_values_in_HSE06_MHz": [54.0, 33.5, 32.3], "axis_of_b_in_HSE06": "-0.64 0.41 0.65", "quadrupole_coupling_eQVzz/h_MHz": {"HSE06": 14.5, "DD-PBE0": 14.0, "r²SCAN": 14.6, "PBEsol": 13.5, "PBEsol on the mesh": 12.2}, "η_in_HSE06": 0.81}, {"nucleus": "⁶⁹Ga", "count": 2, "place_Å": "2.72 -1.56 1.57", "from_the_nearest_atom_with_the_most_spin_Å": 2.41, "neighbours": "4 As at 2.41 to 2.44 Å", "spin_on_each_atom": {"HSE06": 0.002, "DD-PBE0": 0.005, "r²SCAN": 0.0, "PBEsol": 0.009, "PBEsol on the mesh": 0.008}, "spin_in_its_sphere_in_HSE06": {"s": -0.004, "p": -0.014, "d": 0.01}, "isotropic_a_MHz": {"HSE06": -46.8, "DD-PBE0": -39.1, "r²SCAN": -32.6, "PBEsol": -32.8, "PBEsol on the mesh": -31.8}, "axial_b_MHz": {"HSE06": -2.6, "DD-PBE0": -2.0, "r²SCAN": -2.92, "PBEsol": -1.59, "PBEsol on the mesh": -1.6}, "principal_values_in_HSE06_MHz": [-52.0, -44.6, -43.8], "axis_of_b_in_HSE06": "0.45 -0.63 0.63"}, {"nucleus": "⁷⁵As", "count": 2, "place_Å": "1.00 -2.67 -2.68", "from_the_nearest_atom_with_the_most_spin_Å": 3.88, "neighbours": "4 Ga at 2.47 to 2.56 Å", "spin_on_each_atom": {"HSE06": 0.009, "DD-PBE0": 0.011, "r²SCAN": 0.008, "PBEsol": 0.012, "PBEsol on the mesh": 0.012}, "spin_in_its_sphere_in_HSE06": {"s": 0.002, "p": 0.001}, "isotropic_a_MHz": {"HSE06": 33.6, "DD-PBE0": 34.7, "r²SCAN": 37.9, "PBEsol": 36.4, "PBEsol on the mesh": 39.6}, "axial_b_MHz": {"HSE06": 1.47, "DD-PBE0": 1.68, "r²SCAN": 1.89, "PBEsol": 2.02, "PBEsol on the mesh": 1.6}, "principal_values_in_HSE06_MHz": [36.5, 32.6, 31.6], "axis_of_b_in_HSE06": "-0.35 0.66 0.66", "quadrupole_coupling_eQVzz/h_MHz": {"HSE06": 9.49, "DD-PBE0": 9.36, "r²SCAN": 8.98, "PBEsol": 9.86, "PBEsol on the mesh": 12.8}, "η_in_HSE06": 0.48}, {"nucleus": "⁶⁹Ga", "count": 2, "place_Å": "-0.34 -4.16 -4.17", "from_the_nearest_atom_with_the_most_spin_Å": 6.28, "neighbours": "4 As at 2.46 to 2.49 Å", "spin_on_each_atom": {"HSE06": 0.007, "DD-PBE0": 0.008, "r²SCAN": 0.009, "PBEsol": 0.008, "PBEsol on the mesh": 0.009}, "spin_in_its_sphere_in_HSE06": {"s": 0.002, "p": 0.005}, "isotropic_a_MHz": {"HSE06": 26.7, "DD-PBE0": 29.6, "r²SCAN": 30.1, "PBEsol": 34.0, "PBEsol on the mesh": 43.8}, "axial_b_MHz": {"HSE06": 2.14, "DD-PBE0": 2.24, "r²SCAN": 2.56, "PBEsol": 2.35, "PBEsol on the mesh": 2.15}, "principal_values_in_HSE06_MHz": [31.0, 24.6, 24.6], "axis_of_b_in_HSE06": "0.56 0.59 0.59"}, {"nucleus": "⁶⁹Ga", "count": 4, "place_Å": "5.38 -4.31 1.43", "from_the_nearest_atom_with_the_most_spin_Å": 5.8, "neighbours": "4 As at 2.43 to 2.45 Å", "spin_on_each_atom": {"HSE06": 0.008, "DD-PBE0": 0.009, "r²SCAN": 0.009, "PBEsol": 0.009, "PBEsol on the mesh": 0.01}, "spin_in_its_sphere_in_HSE06": {"s": 0.002, "p": 0.006}, "isotropic_a_MHz": {"HSE06": 21.4, "DD-PBE0": 23.5, "r²SCAN": 23.4, "PBEsol": 26.5, "PBEsol on the mesh": 30.1}, "axial_b_MHz": {"HSE06": 2.53, "DD-PBE0": 2.67, "r²SCAN": 2.77, "PBEsol": 2.73, "PBEsol on the mesh": 2.73}, "principal_values_in_HSE06_MHz": [26.5, 19.0, 18.8], "axis_of_b_in_HSE06": "0.53 -0.57 0.63"}], "agreement_between_methods": {"about": "Each is against HSE06. The overlap is 1 − Σ|s − s′|/Σ(|s| + |s′|) over all atoms, and is 1 where their spins are the same. The counts and the mean are over the shells above that have a principal value of 5 MHz or more in HSE06, and the mean is of the changes' sizes, in the principal value whose axis lies nearest to that of HSE06's largest.", "DD-PBE0": {"overlap_of_the_atoms'_spins": 0.95, "shells_with_the_same_sign_of_a": "8 of 8", "same_strongest_shell": true, "mean_change_in_the_largest_principal_value_percent": 9}, "r²SCAN": {"overlap_of_the_atoms'_spins": 0.97, "shells_with_the_same_sign_of_a": "8 of 8", "same_strongest_shell": true, "mean_change_in_the_largest_principal_value_percent": 15}, "PBEsol": {"overlap_of_the_atoms'_spins": 0.9, "shells_with_the_same_sign_of_a": "8 of 8", "same_strongest_shell": true, "mean_change_in_the_largest_principal_value_percent": 18}}, "host_crystal": {"space_group": "F-43m", "primitive_cell_Å": ["2.8340 -2.8341 0.0000", "-2.8340 0.0000 -2.8340", "2.8340 2.8341 0.0000"], "supercell_matrix": [[3, 6, 3], [3, 0, 3], [3, 0, -3]], "nearest_image_Å": 17}, "run_times": ["a rough start in PBEsol or PBEsol+U, an HSE06 relaxation, and the couplings in HSE06 and then in the three other methods, and in PBEsol on a mesh, in VASP (217 atoms): 12,690 s on 32 vCPUs (AMD EPYC)."]}